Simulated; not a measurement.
{"formula": "LiTlF4", "space_group": "I4_1/a", "property": "electric field gradients and quadrupole couplings", "method": {"name": "r²SCAN", "program": "dft", "known_error": "In our tests on 74 crystals, 83 quadrupole couplings of various elements lay typically 10% from the measured ones, and within 25% four times in five, though small ones can be far off."}, "notes": ["The gradients are for atoms at rest. Vzz is the tensor's principal value of largest size. A coupling is the size of eQVzz/h, for the isotope's tabulated quadrupole moment Q (Stone, IAEA, INDC(NDS)-0833, 2021).", "Spin–orbit coupling is left out, which can move the gradients at and beside Tl. In our tests it moved some heavy elements' by next to nothing, and Bi's in Bi₂Se₃ by over half.", "We haven't compared a gradient at Tl with measurement, so the known error doesn't cover it.", "The remaining notes are on the crystal's structure and ground state.", "The gap of a halide in r²SCAN is typically 25 to 35% too narrow, by our tests."], "caution": "Some of these results are doubtful; see the notes after them.", "values": {"sites": {"Li": {"Vzz_1e21_V_per_m2": 0.111, "asymmetry": 0.0, "Vzz_axis": "along c", "isotope": "7Li", "quadrupole_coupling_size_MHz": 0.107, "highest_NQR_line_MHz": 0.054}, "Tl": {"Vzz_1e21_V_per_m2": -2.42, "asymmetry": 0.0}, "F": {"Vzz_1e21_V_per_m2": -8.09, "asymmetry": 0.81}}}, "structure": {"origin_choice": 2, "cell": {"a": 5.149, "c": 10.648}, "sites": [["Li", "4a", 0, 0.25, 0.125], ["Tl", "4b", 0, 0.25, 0.625], ["F", "16f", 0.1682, 0.0263, 0.7932]], "relaxed_in": "r²SCAN", "starting_structure": "a calculated one, made by putting other elements into a structure from the Materials Project or the Crystallography Open Database and relaxing it with the learned potential PET-OMat"}, "ground_state": {"method": "r²SCAN", "program": "dft", "energy_above_hull_meV_per_atom": 0, "magnetic_order": "none"}, "notes_on_the_results": {"notes": ["Where the asymmetry is near 1, Vzz's sign and axis say little."]}, "run_times": {"this_property": ["r²SCAN single point with electric field gradients (12 atoms, 245 k-points): 5 s on 4 vCPUs (AMD EPYC)."]}}